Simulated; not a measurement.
{"formula": "KTlSnBr6", "space_group": "P-31c", "property": "Mössbauer parameters", "of": {"nucleus": "119Sn"}, "method": {"name": "r²SCAN+rVV10", "program": "dft", "known_error": "In our tests its isomer shifts missed 27 measured ones by 0.12 mm/s on average, and its splittings were typically a quarter off, and too large for tin(II)."}, "notes": ["The parameters are for atoms at rest. Velocities are for the γ ray of 23.87 keV. The splitting has the sign of eQVzz, for the excited level's tabulated quadrupole moment Q of −132 mb (Stone, IAEA, INDC(NDS)-0833, 2021).", "The isomer shift is against CaSnO₃ or SnO₂, from the density at the nucleus by a straight line that is fitted to the measured shifts of 27 sites. How well it ranks similar crystals hasn't been tested.", "Spin–orbit coupling is left out, which can move the gradients at and beside Tl and Sn. In our tests it moved some heavy elements' by next to nothing, and Bi's in Bi₂Se₃ by over half.", "The remaining notes are on the crystal's structure and ground state.", "Without spin–orbit coupling, the gap in r²SCAN+rVV10 of a halide of Tl or Pb is typically about 10% too narrow."], "values": {"sites": {"Sn": {"isomer_shift_mm_per_s": 1.08, "quadrupole_splitting_mm_per_s": 0.0, "Vzz_1e21_V_per_m2": 0.044, "asymmetry": 0, "Vzz_axis": "along c"}}}, "structure": {"cell": {"a": 7.831, "c": 12.314}, "sites": [["K", "2c", "1/3", "2/3", 0.25], ["Tl", "2b", 0, 0, 0], ["Sn", "2d", "2/3", "1/3", 0.25], ["Br", "12i", 0.0605, 0.3938, 0.6258]], "relaxed_in": "r²SCAN+rVV10", "starting_structure": "a calculated one from the Alexandria database"}, "ground_state": {"method": "r²SCAN+rVV10", "program": "dft", "energy_above_hull_meV_per_atom": 79, "magnetic_order": "none"}, "notes_on_the_results": {"notes": ["By Löwdin's projections, Sn's valence shell holds 1.18 s and 1.88 p electrons, of which the p orbital along the axis of Vzz holds 0.62 electrons, and the two across it 0.63 each on average. These counts move charge from anions to cations, so they compare only between sites with like neighbours, and to about 0.03 electron. In our tests an imbalance of under 0.2 electron followed the gradient poorly. In a few test crystals an s electron was worth about +3.6 mm/s of shift, and a p electron −0.4."]}, "run_times": {"this_property": ["r²SCAN+rVV10 single point with electric field gradients (18 atoms, 75 k-points): 7 s on 16 vCPUs (Intel Xeon).", "r²SCAN+rVV10 single point (18 atoms, 75 k-points): 11 s on 16 vCPUs (Intel Xeon).", "Together these used 4.8 vCPU-minutes."]}}